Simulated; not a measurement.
{"formula": "Ta5VMo4", "space_group": "P4/mmm", "property": "Bader charges", "method": {"name": "r²SCAN, with Bader's analysis of the density", "program": "our DFT code", "known_error": "In our tests on over 100 crystals, our DFT code's and VASP's mean charges of an element differed by 0.01 e in the median, and by about 0.3 e at most, in perchlorates, where our DFT code's match a calculation with all the electrons."}, "notes": ["Sites are numbered by element in the order of the structure's list, and are given only where an element's atoms differ by 0.05 e or more.", "A Bader charge is not an oxidation state: in a salt it's usually smaller, and in an alloy it also counts how the atoms share the space.", "Our own script averages the atoms' charges, and gives any maximum of the density on a bond between two like atoms of a non-metal or metalloid to those atoms.", "Electrons between the atoms, as in an electride, count as an atom's unless the density has a maximum there.", "The values leave out spin–orbit coupling.", "The remaining notes are on the crystal's structure and ground state.", "r²SCAN can give a metal moments that are too large, or that the real one lacks, and can choose the wrong order."], "values": {"mean_charges_e": {"Ta": 0.42, "V": 0.27, "Mo": -0.6}, "charges_of_unlike_sites_e": {"Ta1": 0.57, "Ta2": 0.57, "Ta3": 0.21}, "mean_basin_volumes_Å3": {"Ta": 16.2, "V": 13.2, "Mo": 17.9}}, "structure": {"cell": {"a": 3.219, "c": 16.007}, "sites": [["Ta", "1a", 0, 0, 0], ["Ta", "2g", 0, 0, 0.2006], ["Ta", "2g", 0, 0, 0.3994], ["V", "1d", 0.5, 0.5, 0.5], ["Mo", "2h", 0.5, 0.5, 0.1004], ["Mo", "2h", 0.5, 0.5, 0.3024]], "relaxed_in": "r²SCAN", "starting_structure": "a calculated one from the Alexandria database"}, "ground_state": {"method": "r²SCAN", "program": "our DFT code", "energy_above_hull_meV_per_atom": 29, "magnetic_order": "antiferromagnetic"}, "run_times": {"this_property": ["Our DFT code, r²SCAN single point with Bader charges (20 atoms, 256 k-points, spin-polarised): 46 s on 16 vCPUs (AMD EPYC)."]}}